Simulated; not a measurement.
{"stack_from_the_bottom_up": "Cu(111) | Al3V(112)", "subject": "The electrical resistance and the adhesion of a clean, sharp join of two conductors, as at the floor of a via in a chip's wiring.", "series": ["Sharp joins with Cu(111) (what changes is the other conductor, and with it the match of the lattices)", "Sharp joins with Al3V(112) (what changes is the other conductor, and with it the match of the lattices)"], "method": {"structure": "Plane-wave PAW r²SCAN in our DFT code, at 0 K, with a smooth cutoff centred on 450 eV and no spin–orbit coupling. The slab has 175 atoms and 104 Å², with vacuum beyond it and a dipole correction. Its crystals share one plane lattice, at which each bulk was relaxed along the normal. Each lead's outer planes keep that bulk's spacing, and the upper ones move as one block. The rest was relaxed with 8 k-points in the plane and 0.2 eV of Gaussian smearing, with spin. The candidate forms were ranked without spin, and only the lowest few were tried with it.", "search": "The learned potentials PET-MAD-XS and PET-MAD proposed forms, in 360 relaxations and short anneals. Those varied each crystal's translation and twin, and the number of each lead's atoms at its face (by whole formula units), which come from or go to its bulk. 2 of 2 independent searches ended within 0.01 J/m² of PET-MAD's lowest. r²SCAN relaxed 8 forms, and the lowest that kept both leads' crystals whole is given. The faces, their terminations and orientation, and the repeat were chosen, and not searched. The interfaces were kept sharp, so mixing and reaction weren't tried.", "resistance": "Landauer transmission at zero bias between two semi-infinite perfect crystals, from plane-wave PAW DFT in our DFT code, in r²SCAN, PBEsol and LDA, all on one structure. The junction's potential comes from a slab of 350 atoms, with about 15 Å or more of each crystal, k-points that span 38 Å or more, Fermi–Dirac occupations at 300 K and no search for lower electronic states. Each crystal's potential comes from a bulk run of its own. The plane waves fade out smoothly around 450 eV in r²SCAN, 360 eV in PBEsol and 450 eV in LDA. The conductance per area, G, is averaged over the electrons' energies at 300 K, with the atoms at rest, and is summed over 563 inequivalent k-points in r²SCAN, which the program refined. With G₁ and G₂ the perfect crystals' ballistic conductances, the specific resistance is 1/G − (1/G₁ + 1/G₂)/2, a formula that takes the arriving electrons' directions to be randomised. G is both spins' sum, as if they mixed freely in the crystals. 1 fΩ m² is 10⁻¹⁵ Ω m².", "adhesion": "The work of adhesion parts two materials. A bare lead is left with a perfect, pure face, for which any atoms come from or go to its bulk. Each half keeps the stack's plane lattice, and was shaken and relaxed by r²SCAN, with no search for reconstructions. The energies are single points with 16 k-points and 0.15 eV of smearing, extrapolated to none, each with a search for lower electronic states, which tries other magnetic orders in r²SCAN only. PBEsol and RPBE use r²SCAN's structures, scaled evenly to their own mean volume of the two leads."}, "checks_and_errors": {"resistance": "This method missed its lab check. On sharp joins of 27 pairs of elemental metals, the main method differed from the resistances measured in cold, mostly sputtered multilayers by a factor of 1.8 on average, with 16 too high, and several off by over threefold. A magnet counted by a quarter of the sum of its two spins' resistances. Without the 4 pairs that mix most in those samples the mean factor was 1.6. Where two pairs' measurements differ by over 75%, it ordered them rightly 83% of the time. Through a layer of h-BN it was many orders of magnitude under the one measurement, whose transferred sheet may not have been in clean contact. We found no usable measurement for a conducting liner, a residue or a compound's join. As a second code, SIESTA with TBtrans repeated 88 of our smaller junctions in PBEsol, on the same structures and by the same formula. Of those, 53 had a liner or residue, and 81 were drawn at random. It gave no result on 2 more. It hadn't finished 2 more. Our DFT code's whole resistance differed from SIESTA's by a median 1.9%, and by at most 17%.", "adhesion": "Works of adhesion missed our lab check, on 12 similar pairs, nearly all with Cu. Clean cells at 0 K differed from the measurements, most of which were made hot, by 99% of their size on average (10 too high).", "our_tests_of_these_stacks": "In 12 stacks, longer leads with refined k-points moved the resistance by under 4%, but by 9% through graphene. In eight, denser k-points moved the work by under 1%. Relaxing 4 Å more of each lead moved the work by up to 3%, and the resistance by up to 4% in six joins and by 5, 9 and 21% through three crystalline films. In 12 joins drawn at random, a search of twice the effort from another seed found a form over 0.01 J/m² lower once, by 0.02 J/m². Another orientation can change both values far more. ", "limits": "A real join is often rough, mixed or contaminated. A small repeat has no widely spaced misfit dislocations, and fixes the crystals' orientation and strain."}, "layers_in_r²SCAN": {"lower Cu": {"crystal": "fcc", "surface_cells": 19, "principal_strains_in_the_plane_percent": [1.3, -2.0], "strain_along_the_normal_percent": 0.2}, "upper Al3V": {"crystal": "D022", "surface_cells": 4, "principal_strains_in_the_plane_percent": [2.0, -1.3], "strain_along_the_normal_percent": 0.0, "least_angle_between_its_closest_rows_and_those_of_the_crystal_below_deg": 23}, "atoms_added_to_the_lower_and_the_upper_lead's_perfect_face": [0, 0]}, "resistance": {"by_method": {"r²SCAN": {"specific_resistance_fOhm_m2": 17.9, "conductance_per_fOhm_m2": 0.04116, "perfect_crystal's_ballistic_conductance_per_fOhm_m2": {"lower Cu": 1.12, "upper Al3V": 0.0842}, "percent_of_channels_reflected": {"lower Cu": 96.3, "upper Al3V": 51.1}, "percent_that_must_reflect_for_want_of_a_channel_at_the_same_wavevector_of_this_cell": {"lower Cu": 93.0, "upper Al3V": 4.0}, "specific_resistance_by_spin_fOhm_m2": {"up": 35.7, "down": 36.4}, "program's_estimate_of_the_k_sum's_error_in_the_conductance_percent": 0.9}, "PBEsol": {"specific_resistance_fOhm_m2": 9.16, "conductance_per_fOhm_m2": 0.07001, "perfect_crystal's_ballistic_conductance_per_fOhm_m2": {"lower Cu": 1.12, "upper Al3V": 0.107}, "percent_of_channels_reflected": {"lower Cu": 93.7, "upper Al3V": 34.5}, "percent_that_must_reflect_for_want_of_a_channel_at_the_same_wavevector_of_this_cell": {"lower Cu": 91.0, "upper Al3V": 5.0}, "specific_resistance_by_spin_fOhm_m2": {"up": 18.6, "down": 18.6}, "change_in_the_resistance_on_every_other_k_point_percent": -0.1}, "LDA": {"specific_resistance_fOhm_m2": 9.08, "conductance_per_fOhm_m2": 0.07083, "perfect_crystal's_ballistic_conductance_per_fOhm_m2": {"lower Cu": 1.12, "upper Al3V": 0.109}, "percent_of_channels_reflected": {"lower Cu": 93.7, "upper Al3V": 35.0}, "percent_that_must_reflect_for_want_of_a_channel_at_the_same_wavevector_of_this_cell": {"lower Cu": 91.0, "upper Al3V": 5.0}, "specific_resistance_by_spin_fOhm_m2": {"up": 18.4, "down": 18.3}, "change_in_the_resistance_on_every_other_k_point_percent": 0.4}}, "range_across_methods_as_percent_of_their_mean": 73.3, "what_it_adds_to_a_via_of_10_by_10_nm_in_r²SCAN_ohm": 179, "specific_resistance_if_the_join_scattered_every_electron_at_random_from_r²SCAN's_leads_fOhm_m2": 6.39, "spin": "r²SCAN's resistance is with spin, and with moments of up to 1.1 μB at or near the join. Without spin the same structure has 11.5 fΩ m² (36% less), though that slab has about 15 Å of each crystal, k-points that span 57 Å and Fermi–Dirac occupations at 300 K. PBEsol and LDA lost those moments, which may be an artefact of r²SCAN, so the value without spin is the one to compare across methods.", "r²SCAN_without_spin": {"specific_resistance_fOhm_m2": 11.5, "conductance_per_fOhm_m2": 0.05581, "perfect_crystal's_ballistic_conductance_per_fOhm_m2": {"lower Cu": 1.12, "upper Al3V": 0.0845}, "percent_of_channels_reflected": {"lower Cu": 95.0, "upper Al3V": 33.9}, "percent_that_must_reflect_for_want_of_a_channel_at_the_same_wavevector_of_this_cell": {"lower Cu": 93.0, "upper Al3V": 3.0}, "program's_estimate_of_the_k_sum's_error_in_the_conductance_percent": 0.8, "doubts": ["Some of these results are doubtful; see the notes after them."], "notes_on_the_results": {"doubts": ["In r²SCAN: a crystal has few channels. "]}}}, "adhesion": {"lower Cu | upper Al3V": {"work_of_adhesion_J_m2": {"r²SCAN": 2.62, "PBEsol": 2.91, "RPBE": 2.1}, "work_functions_of_the_parted_faces_in_r²SCAN_eV": {"lower half": 4.86, "upper half": 4.49}}}, "bonds_and_charges_in_r²SCAN": {"lower Cu | upper Al3V": {"spacing_of_the_two_first_layers_A": 2.19, "their_ranges_of_heights_A": [0.25, 0.18], "pairs_of_the_two_materials": {"Cu-Al": {"shortest_A": 2.38, "within_3.04_A": {"per_nm2": 33.5, "mean_A": 2.62}}, "Cu-V": {"shortest_A": 2.42, "within_3.32_A": {"per_nm2": 13.4, "mean_A": 2.89}}}, "atoms_at_the_interface": {"lower Cu": {"Cu": {"atoms": 19, "mean_hirshfeld_moment_muB": 0.0}}, "upper Al3V": {"Al": {"atoms": 12, "mean_hirshfeld_moment_muB": 0.01}, "V": {"atoms": 4, "mean_hirshfeld_moment_muB": -0.73}}}}, "the leads' deeper relaxed planes": {"lower Cu": {"Cu": {"atoms": 38, "mean_hirshfeld_moment_muB": 0.0}}, "upper Al3V": {"Al": {"atoms": 24, "mean_hirshfeld_moment_muB": 0.01}, "V": {"atoms": 8, "mean_hirshfeld_moment_muB": -0.22}}}}, "notes": ["In r²SCAN, PBEsol and LDA: a crystal has few channels. ", "In PBEsol and LDA: some or all of the moments that the run started with faded.", "The largest moment between the leads is 1.1 μB in r²SCAN, 0.0 μB in PBEsol and 0.0 μB in LDA.", "r²SCAN found moments of up to 2.2 μB in the stack and 2.2 μB in the upper half, counting the slab's far faces.", "PBEsol found moments of up to 1.2 μB in the stack and 1.3 μB in the upper half, counting the slab's far faces.", "RPBE found moments of up to 1.8 μB in the stack and 1.9 μB in the upper half, counting the slab's far faces."], "structure": {"about": "The relaxed slab. Its first 38 atoms and its next 32 are perfect crystal, which the lower and the upper lead continue.", "cell_A": [[11.0784, 0.0, 0.0], [-5.2738, 9.4308, 0.0], [0.0, 0.0, 33.0]], "atoms_A": [["Cu", 0.506, 8.935, 8.569], ["Cu", 2.505, 7.446, 8.569], ["Cu", 4.504, 5.957, 8.569], ["Cu", 6.502, 4.468, 8.569], ["Cu", 8.501, 2.978, 8.569], ["Cu", -0.578, 1.489, 8.569], ["Cu", 1.421, 0.0, 8.569], ["Cu", -1.854, 7.942, 8.569], ["Cu", 0.145, 6.453, 8.569], ["Cu", 2.143, 4.964, 8.569], ["Cu", 4.142, 3.475, 8.569], ["Cu", 6.141, 1.986, 8.569], ["Cu", 8.14, 0.497, 8.569], ["Cu", 4.865, 8.438, 8.569], ["Cu", 6.864, 6.949, 8.569], ["Cu", -2.216, 5.46, 8.569], ["Cu", -0.217, 3.971, 8.569], ["Cu", 1.782, 2.482, 8.569], ["Cu", 3.781, 0.993, 8.569], ["Cu", 1.951, 8.811, 6.5], ["Cu", 3.95, 7.322, 6.5], ["Cu", 5.949, 5.833, 6.5], ["Cu", 7.947, 4.344, 6.5], ["Cu", -1.132, 2.854, 6.5], ["Cu", 0.867, 1.365, 6.5], ["Cu", -2.408, 9.307, 6.5], ["Cu", -0.409, 7.818, 6.5], ["Cu", 1.589, 6.329, 6.5], ["Cu", 3.588, 4.84, 6.5], ["Cu", 5.587, 3.351, 6.5], ["Cu", 7.586, 1.862, 6.5], ["Cu", 9.585, 0.373, 6.5], ["Cu", 6.31, 8.314, 6.5], ["Cu", -2.77, 6.825, 6.5], ["Cu", -0.771, 5.336, 6.5], ["Cu", 1.228, 3.847, 6.5], ["Cu", 3.227, 2.358, 6.5], ["Cu", 5.226, 0.869, 6.5], ["Al", 1.766, 8.454, 23.674], ["Al", 4.403, 3.739, 23.674], ["Al", -2.454, 6.097, 23.674], ["Al", 0.183, 1.381, 23.674], ["Al", -1.005, 8.457, 23.674], ["Al", 1.632, 3.742, 23.674], ["Al", 5.853, 6.099, 23.674], ["Al", 8.49, 1.384, 23.674], ["Al", 0.317, 6.094, 23.674], ["Al", 2.954, 1.378, 23.674], ["Al", 7.174, 3.736, 23.674], ["Al", 4.538, 8.452, 23.674], ["V", 5.722, 1.381, 23.674], ["V", 3.085, 6.097, 23.674], ["V", -3.773, 8.454, 23.674], ["V", -1.136, 3.739, 23.674], ["Al", 1.846, 5.405, 25.902], ["Al", 4.483, 0.689, 25.902], ["Al", 8.704, 3.047, 25.902], ["Al", 6.067, 7.762, 25.902], ["Al", -0.925, 5.408, 25.902], ["Al", 1.712, 0.692, 25.902], ["Al", 5.933, 3.05, 25.902], ["Al", 3.296, 7.765, 25.902], ["Al", 0.397, 3.044, 25.902], ["Al", -2.24, 7.76, 25.902], ["Al", 7.254, 0.687, 25.902], ["Al", 4.617, 5.402, 25.902], ["V", 0.528, 7.762, 25.902], ["V", 3.165, 3.047, 25.902], ["V", 7.385, 5.405, 25.902], ["V", 10.022, 0.689, 25.902], ["Cu", -3.81, 9.366, 14.835], ["Cu", -1.881, 7.77, 14.692], ["Cu", 0.245, 6.423, 14.725], ["Cu", 2.159, 4.762, 14.772], ["Cu", 4.228, 3.318, 14.636], ["Cu", 6.225, 1.891, 14.887], ["Cu", 8.224, 0.301, 14.778], ["Cu", 5.005, 8.36, 14.756], ["Cu", 6.9, 6.796, 14.804], ["Cu", -2.12, 5.295, 14.793], ["Cu", -0.186, 3.868, 14.874], ["Cu", 1.818, 2.355, 14.836], ["Cu", 3.795, 0.888, 14.815], ["Cu", 0.473, 8.879, 14.797], ["Cu", 2.532, 7.345, 14.859], ["Cu", 4.416, 5.816, 14.774], ["Cu", 6.51, 4.424, 14.818], ["Cu", 8.471, 2.833, 14.817], ["Cu", -0.59, 1.441, 14.654], ["Cu", -2.382, 9.198, 12.708], ["Cu", -0.378, 7.72, 12.667], ["Cu", 1.648, 6.208, 12.7], ["Cu", 3.613, 4.72, 12.665], ["Cu", 5.657, 3.243, 12.68], ["Cu", 7.614, 1.733, 12.724], ["Cu", 9.613, 0.252, 12.656], ["Cu", 6.37, 8.199, 12.696], ["Cu", -2.747, 6.682, 12.686], ["Cu", -0.722, 5.234, 12.714], ["Cu", 1.233, 3.722, 12.709], ["Cu", 3.228, 2.235, 12.672], ["Cu", 5.251, 0.788, 12.718], ["Cu", 1.964, 8.688, 12.733], ["Cu", 3.974, 7.22, 12.731], ["Cu", 5.956, 5.726, 12.706], ["Cu", 7.966, 4.229, 12.722], ["Cu", -1.122, 2.781, 12.681], ["Cu", 0.898, 1.254, 12.696], ["Cu", -0.933, 9.075, 10.633], ["Cu", 1.072, 7.577, 10.635], ["Cu", 3.071, 6.092, 10.626], ["Cu", 5.064, 4.597, 10.624], ["Cu", 7.072, 3.104, 10.626], ["Cu", 9.056, 1.625, 10.631], ["Cu", -0.015, 0.129, 10.629], ["Cu", -3.286, 8.07, 10.628], ["Cu", -1.295, 6.584, 10.628], ["Cu", 0.705, 5.097, 10.633], ["Cu", 2.691, 3.608, 10.626], ["Cu", 4.699, 2.124, 10.632], ["Cu", 6.698, 0.626, 10.643], ["Cu", 3.416, 8.564, 10.632], ["Cu", 5.419, 7.084, 10.639], ["Cu", 7.415, 5.589, 10.635], ["Cu", -1.662, 4.117, 10.632], ["Cu", 0.335, 2.612, 10.628], ["Cu", 2.337, 1.117, 10.62], ["Al", -4.326, 8.151, 16.896], ["Al", -1.596, 3.48, 16.943], ["Al", 2.621, 5.837, 16.907], ["Al", 5.187, 1.073, 16.929], ["Al", 3.95, 8.229, 16.927], ["Al", 6.682, 3.44, 16.997], ["Al", -0.22, 5.815, 16.982], ["Al", 2.414, 1.122, 16.951], ["Al", 5.447, 5.775, 16.946], ["Al", 7.993, 1.15, 16.993], ["Al", 1.185, 3.472, 16.96], ["Al", -1.456, 8.174, 16.997], ["V", -0.355, 1.055, 17.036], ["V", -3.002, 5.8, 17.07], ["V", 1.227, 8.132, 17.075], ["V", 3.854, 3.437, 17.029], ["Al", 6.862, 5.108, 19.232], ["Al", 9.497, 0.397, 19.211], ["Al", 2.641, 2.755, 19.206], ["Al", 0.004, 7.464, 19.239], ["Al", 4.103, 5.124, 19.178], ["Al", 6.734, 0.408, 19.203], ["Al", -0.112, 2.763, 19.191], ["Al", -2.768, 7.483, 19.195], ["Al", 5.415, 2.753, 19.199], ["Al", 2.785, 7.466, 19.2], ["Al", 1.198, 0.391, 19.186], ["Al", -1.441, 5.113, 19.215], ["V", 5.546, 7.473, 19.176], ["V", 8.197, 2.765, 19.201], ["V", 1.336, 5.124, 19.184], ["V", 3.967, 0.399, 19.193], ["Al", 6.954, 2.07, 21.438], ["Al", 4.319, 6.785, 21.432], ["Al", -2.543, 9.144, 21.434], ["Al", 0.101, 4.427, 21.437], ["Al", 4.182, 2.078, 21.438], ["Al", 1.55, 6.793, 21.442], ["Al", 5.768, 9.152, 21.435], ["Al", 8.405, 4.435, 21.446], ["Al", 0.237, 9.138, 21.443], ["Al", 2.876, 4.422, 21.431], ["Al", 7.094, 6.78, 21.44], ["Al", 9.734, 2.065, 21.435], ["V", 5.635, 4.427, 21.43], ["V", 3.002, 9.144, 21.428], ["V", 1.417, 2.07, 21.425], ["V", -1.222, 6.785, 21.435]]}, "run_times": ["r²SCAN relaxation of a bulk crystal, in our DFT code (1 atoms): 5 s on 8 vCPUs (AMD EPYC).", "r²SCAN relaxation of a bulk crystal, in our DFT code (4 atoms): 16 s on 16 vCPUs (AMD EPYC).", "r²SCAN relaxation of the bulk crystals on their common plane lattice, in our DFT code (1 atoms): 83 s on 16 vCPUs (AMD EPYC).", "search for the stack's forms with the learned potentials PET-MAD-XS and PET-MAD, 2 runs (175 atoms): 612 to 619 s each on 16 vCPUs (AMD EPYC).", "r²SCAN relaxation of the stack, in our DFT code, 9 runs (172 to 175 atoms): 144 to 909 s each on 32 vCPUs (AMD EPYC, Intel Xeon).", "r²SCAN single point of a strained bulk crystal, in our DFT code (1 atoms): 40 s on 16 vCPUs (AMD EPYC).", "r²SCAN single point, in our DFT code (175 atoms): 5,403 s on 32 vCPUs (AMD EPYC).", "r²SCAN single point, in our DFT code (175 atoms): 2,904 s on 60 vCPUs (AMD EPYC).", "r²SCAN relaxation of one of the parted halves, in our DFT code, 2 runs (80 to 95 atoms): 78 to 193 s each on 16 vCPUs (AMD EPYC, Intel Xeon).", "r²SCAN single point, in our DFT code, 2 runs (80 to 95 atoms): 1,606 to 1,661 s each on 16 vCPUs (AMD EPYC, Intel Xeon).", "PBEsol relaxation of a bulk crystal, in our DFT code (1 atoms): 5 s on 8 vCPUs (AMD EPYC).", "PBEsol relaxation of a bulk crystal, in our DFT code (4 atoms): 29 s on 16 vCPUs (Intel Xeon 6975P-C).", "PBEsol single point, in our DFT code (95 atoms): 1,020 s on 16 vCPUs (Intel Xeon).", "RPBE relaxation of a bulk crystal, in our DFT code (1 atoms): 5 s on 8 vCPUs (AMD EPYC).", "RPBE relaxation of a bulk crystal, in our DFT code (4 atoms): 21 s on 16 vCPUs (AMD EPYC).", "RPBE single point, in our DFT code (95 atoms): 2,404 s on 16 vCPUs (AMD EPYC 9755).", "r²SCAN relaxation of one of the parted halves, in our DFT code (80 atoms): 128 s on 32 vCPUs (AMD EPYC 9755).", "r²SCAN single point, in our DFT code (80 atoms): 77 s on one H100.", "PBEsol single point, in our DFT code, 2 runs (80 to 175 atoms): 20 to 42 s each on one H100.", "RPBE single point, in our DFT code, 2 runs (80 to 175 atoms): 14 to 43 s each on one H100.", "r²SCAN transmission in our DFT code, 4 runs (350 atoms): 245 to 2,244 s each on one H100.", "PBEsol transmission in our DFT code (350 atoms): 462 s on one H100.", "LDA transmission in our DFT code (350 atoms): 522 s on one H100."]}